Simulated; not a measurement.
{"formula": "Ca2NiRuO6", "space_group": "C2/m", "property": "relaxed structure and formation energy", "method": {"name": "r²SCAN", "program": "dft", "known_error": "On oxides and halides in our tests, it missed measured formation enthalpies by 0.07 eV per atom and volumes by 1% on average. Its competing phases and elements may have used any of our builds. Put on one zero, their energies agreed within 0.13 meV per atom in nine of ten, but about one magnetic run in fifty ended in another state."}, "notes": ["A learned potential took the relaxation's first steps, and DFT finished it. No distortion of lower symmetry was looked for, except any that an order of spins or orbitals brings, so the crystal may be unstable against one.", "The hull is built from a list of measured and predicted phases of these elements, in the same method. Most of those were relaxed by a learned potential and then loosely by DFT, which in a few left the potential's cell as it was.", "In our tests the cohesive energies of 22 transition metals missed by 0.4 eV per atom on average, and a compound carries its elements' errors in proportion.", "A label such as O1 counts that element's sites, in the structure's order.", "Our list of phases has no other structure of this formula, so none was compared.", "Its gap is called direct or indirect in the zone of the magnetic cell, which is twice as large as the crystal's primitive cell and folds its bands.", "The calculation leaves out spin–orbit coupling, which is strong on Ru, and can change or remove the moments, and with them the order and any gap.", "r²SCAN can choose the wrong magnetic order, or give one to a crystal that really has none."], "caution": "Some of these results are doubtful; see the notes after them.", "values": {"formation_energy_eV_per_atom": -2.008, "energy_above_hull_meV_per_atom": 31, "cohesive_energy_eV_per_atom": 5.22, "band_gap_eV": 0.23, "gap_is_direct": false, "least_direct_gap_eV": 0.27, "density_g_per_cm3": 5.07, "volume_Å3_per_atom": 11.01, "magnetic_order": "antiferromagnetic", "kind_of_order_is_decided_in_this_method": true, "net_moment_μB_per_formula_unit": 0.0, "dimensions_of_bonding": 3, "is_polar": false, "nearest_neighbours_Å": {"Ni–O": 1.9, "Ru–O": 1.92, "Ca–O": 2.27}, "neighbours": {"Ca": "7 O (1 at 2.27, 4 at 2.38 and 2 at 2.71 Å) [5 more O at 3.03 to 3.09 Å]", "Ni": "6 O (4 at 1.90 and 2 at 2.08 Å) [NiO₆ octahedron, angles 87 to 93°]", "Ru": "6 O (2 at 1.92 and 4 at 1.95 Å) [RuO₆ octahedron, angles 87 to 93°]", "O1": "1 Ru at 1.92 Å, 1 Ni at 2.08 Å and 3 Ca (1 at 2.27 and 2 at 2.71 Å)", "O2": "1 Ni at 1.90 Å, 1 Ru at 1.95 Å (Ni–O–Ru 155°) and 2 Ca at 2.38 Å"}, "shortest_distances_of_other_pairs_Å": {"Ca–Ni": 3.23, "Ca–Ru": 3.24, "Ca–Ca": 3.64, "Ni–Ru": 3.77}, "lowest_mixture_of_other_formulas": [{"formula": "Ca4Ru2O9", "space_group": "P2_1/c", "share_of_atoms": 0.675, "formation_energy_eV_per_atom": -2.36, "structure_is_by_analogy": true}, {"formula": "Ni3O4", "space_group": "Fd-3m", "share_of_atoms": 0.14, "formation_energy_eV_per_atom": -1.127, "structure_is_by_analogy": true}, {"formula": "CaNi4O8", "space_group": "R-3m", "share_of_atoms": 0.13, "formation_energy_eV_per_atom": -1.386, "structure_is_from": "the Materials Project"}, {"formula": "Ca2Ru2O7", "space_group": "Ima2", "share_of_atoms": 0.055, "formation_energy_eV_per_atom": -1.983, "structure_is_by_analogy": true}], "energy_above_that_mixture_meV_per_atom": 31}, "structure": {"cell": {"a": 9.472, "b": 5.296, "c": 5.359, "beta": 125.02}, "sites": [["Ca", "4i", 0.2518, 0, 0.7355], ["Ni", "2a", 0, 0, 0], ["Ru", "2d", 0, 0.5, 0.5], ["O", "4i", 0.2602, 0, 0.1678], ["O", "8j", 0.0529, 0.2469, 0.3004]], "relaxed_in": "r²SCAN", "before_relaxation": {"source": "a calculated one from the Alexandria database", "space_group": "C2/m", "cell": {"a": 9.457, "b": 5.489, "c": 5.522, "beta": 125.13}, "sites": [["Ca", "4i", 0.2499, 0, 0.7316], ["Ni", "2a", 0, 0, 0], ["Ru", "2d", 0, 0.5, 0.5], ["O", "4i", 0.2605, 0, 0.1618], ["O", "8j", 0.0552, 0.2538, 0.3135]]}}, "notes_on_the_results": {"notes": ["In r²SCAN+U the crystal comes out ferromagnetic instead.", "Through its 7 O, Ca shares edges with 4 Ca, 3 Ni and 3 Ru, and corners with 2 Ca, 1 Ni and 1 Ru. Through its 6 O, Ni shares edges with 6 Ca, and corners with 2 Ca and 6 Ru. Through its 6 O, Ru shares edges with 6 Ca, and corners with 2 Ca and 6 Ni.", "The formation energy is relative to fcc Ca, ferromagnetic fcc Ni, hcp Ru and O₂ molecules.", "The relaxed crystal is itself among the listed phases, one from Alexandria.", "Without a U, the gap in r²SCAN of a compound with moments on an open d shell can be several times too narrow."]}, "run_times": {"relaxation_and_ground_state": ["The learned potential PET-OMat, first guess at the structure, which DFT may not use (10 atoms): 7 s on 4 vCPUs (Intel Xeon).", "r²SCAN single point, 18 runs: from 11 s (10 atoms, 240 k-points, spin-polarised, light settings) to 4.0 min (20 atoms, 480 k-points, spin-polarised) on 4 vCPUs, summing to 13 min.", "r²SCAN relaxation, 3 runs (spin-polarised): from 44 s (20 atoms, 90 k-points, 7 steps) to 58 s (20 atoms, 98 k-points, 8 steps) on 4 vCPUs, summing to 2.6 min.", "r²SCAN single point with band energies (20 atoms, 480 k-points, bands at 181 k-points, spin-polarised): 28 s on 16 vCPUs (AMD EPYC).", "r²SCAN single point with band energies (20 atoms, 480 k-points, bands at 52 k-points, spin-polarised): 4 s on one H100 GPU.", "Together these used 71 vCPU-minutes and 4 s of an H100."]}}